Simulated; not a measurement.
{"material": "Ag(001) on SnO₂(110) (rutile structure)", "family": "metal films on oxides and halides", "design": {"metal": "Ag(001)", "substrate": "SnO2(110)"}, "interface": "Ag(001) on SnO₂(110) (rutile structure)", "metal_structure": "fcc", "model": "A clean film on a clean face, at 0 K. It is strained to a common cell with at least six of its atoms to a layer, and never to a smaller one or a multiple of that, even where the two lattices match, so it usually meets the face at many different sites. The work of adhesion is the work to part them, or twice the metal's surface energy if that is less. The contact angle follows from it by the Young–Dupré equation.", "method": "r²SCAN+rVV10 with PAW at 450 eV, in the DFT code. The learned potential PET-MAD searched for the face's reconstruction and the film's placing, and DFT relaxed the lowest that it found, with the ceramic's lower half held and the film's outer layers rigid. There is no dipole correction. Each material's crystal and surface energy, and an insulator's band edges, were calculated once beforehand, and aren't among this design's timed runs.", "check_against_measurements": {"summary": "The work of adhesion was compared with published wetting, mostly read at second hand (Harding 1970, Ogino 1973, Li 1992, Gladkikh 2015, and others). Nearly all is of liquid drops, whose works were divided by 0.78, the median ratio of the liquids' measured tensions to the calculated surface energies. On 46 pairs, changes were 0.73 J/m² off, against 0.84 for predicting none, but changes of substrate alone were no better than predicting none, and Fe, Co and Ni on silica came out about 1 J/m² too low. So the least change is supported only for a change of metal. A single contact angle, fitted to all pairs, does better, at 0.60. Pairs that reacted in the laboratory were left out, though some are allowed here, such as Ti on MgO. The angle was not scored, and the height and the barrier are unchecked. Three pairs that were found later, on Y₂O₃ and BaTiO₃, were missed by 0.4 to 0.6 J/m², and leave those figures nearly as they are. Only 16 of the listed crystals were compared, so the rest are unchecked, as are films of Sb, Bi and compounds.", "properties": {"work of adhesion": {"bar": "missed, with an error in a change of 0.73 J/m² where at most 0.45 was allowed, and 73% of signs right where 80% were needed", "least_change_taken_as_resolved": "0.8 J/m²"}}, "failed": {"a work of adhesion's change between two substrates": "an error in a change of 0.68 J/m², against a bar of 0.45 and 0.60 for predicting no change"}}, "warnings": ["A barrier below about 1 eV may be no barrier at all, since r²SCAN's Fermi level stops near its own conduction edge, which lies up to 0.8 eV below HSE06's."], "caution": "Some of these results are doubtful; see the notes after them.", "work_of_adhesion_J_per_m2": 1.36, "work_to_part_J_per_m2": 1.36, "work_to_part_before_sides_relax_J_per_m2": 1.72, "work_to_part_by_PET_MAD_J_per_m2": 0.84, "contact_angle_degrees": 87, "metal_surface_energy_J_per_m2": 1.29, "ceramic_surface_energy_mean_of_both_faces_J_per_m2": 1.61, "first_layer_above_highest_ceramic_atom_angstrom": 1.83, "first_layer_to_nearest_ceramic_atom": {"Ag–O": {"least_angstrom": 2.14, "mean_angstrom": 2.63}, "Ag–Sn": {"least_angstrom": 3.08, "mean_angstrom": 3.48}}, "in_the_top_angstrom_of_a_cell_of_the_bare_face": "1 O", "area_angstrom2": 85.8, "film_principal_strains": [0.002, -0.0621], "angle_as_laid_between_film_shortest_in_plane_bond_and_face_shortest_repeat_degrees": 25.0, "k_mesh": [4, 2, 1], "electron_barrier_with_HSE06_edges_eV": -0.32, "ceramic_HSE06_gap_on_its_mesh_eV": 2.92, "barrier_range_over_the_middle_atoms_eV": 0.82, "barrier_definition": "The bulk's HSE06 conduction edge, lined up on the electrostatic potential at the slab's middle atoms, less the slab's r²SCAN+rVV10 Fermi level. The range is the span of those atoms' line-ups. That span is between single sites of a thin, relaxed slab, and isn't the mean's error. In 173 test designs the innermost atoms alone moved the mean by at most about 0.25 eV.", "bulk_HSE06_and_r2SCAN_edges_seconds_on_16_CPUs": 33, "structure_relaxed_by_PET_MAD": {"cell_angstrom": [[0.0, -6.395, 0.0], [13.424, -3.197, 0.0], [0.0, 0.0, 28.602]], "elements": ["O", "O", "O", "O", "Sn", "Sn", "Sn", "Sn", "Sn", "Sn", "Sn", "Sn", "O", "O", "O", "O", "O", "O", "O", "O", "O", "O", "O", "O", "O", "O", "O", "O", "Sn", "Sn", "Sn", "Sn", "Sn", "Sn", "Sn", "Sn", "O", "O", "O", "O", "O", "O", "O", "O", "O", "O", "O", "O", "O", "O", "O", "O", "Sn", "Sn", "Sn", "Sn", "Sn", "Sn", "Sn", "Sn", "O", "O", "O", "O", "O", "O", "O", "O", "O", "O", "O", "O", "Ag", "Ag", "Ag", "Ag", "Ag", "Ag", "Ag", "Ag", "Ag", "Ag", "Ag", "Ag", "Ag", "Ag", "Ag", "Ag", "Ag", "Ag", "Ag", "Ag", "Ag", "Ag", "Ag", "Ag", "Ag", "Ag", "Ag", "Ag", "Ag", "Ag", "Ag", "Ag", "Ag", "Ag", "Ag", "Ag", "Ag", "Ag", "Ag", "Ag", "Ag", "Ag", "Ag", "Ag"], "positions_angstrom": [[3.355, -6.395, 5.5], [3.355, -3.197, 5.5], [10.067, -6.395, 5.5], [10.067, -3.197, 5.5], [6.712, -6.395, 6.886], [6.712, -3.198, 6.886], [13.423, -6.395, 6.886], [13.423, -3.198, 6.886], [3.356, -4.796, 6.672], [3.356, -1.599, 6.672], [10.068, -4.796, 6.672], [10.068, -7.994, 6.672], [1.244, -4.796, 6.657], [1.244, -1.599, 6.657], [7.956, -4.796, 6.657], [7.956, -7.994, 6.657], [5.467, -4.796, 6.657], [5.467, -1.599, 6.657], [12.179, -4.796, 6.657], [12.179, -7.994, 6.657], [3.356, -6.395, 8.12], [3.356, -3.198, 8.12], [10.068, -6.395, 8.12], [10.068, -3.198, 8.12], [6.712, -6.395, 8.879], [6.712, -3.197, 8.879], [13.423, -6.395, 8.879], [13.423, -3.197, 8.879], [3.356, -6.395, 10.178], [3.356, -3.197, 10.178], [10.068, -6.395, 10.178], [10.068, -3.197, 10.178], [6.712, -4.796, 10.178], [6.712, -1.599, 10.178], [0.0, -1.599, 10.178], [0.0, -4.796, 10.178], [4.66, -4.796, 10.178], [4.66, -1.599, 10.178], [11.371, -4.796, 10.178], [11.371, -7.994, 10.178], [2.052, -4.796, 10.178], [2.052, -1.599, 10.178], [8.764, -4.796, 10.178], [8.764, -7.994, 10.178], [6.688, -6.396, 11.449], [6.709, -3.198, 11.58], [-0.003, -3.202, 11.455], [-0.003, 0.005, 11.578], [3.356, -6.394, 12.247], [3.38, -3.196, 12.249], [10.101, -6.398, 12.241], [10.088, -3.188, 12.24], [6.7, -6.396, 13.418], [6.754, -3.195, 13.726], [13.437, -6.396, 13.427], [13.422, -3.205, 13.708], [3.362, -4.793, 13.564], [3.367, -1.598, 13.574], [10.071, -4.802, 13.547], [10.076, -7.977, 13.565], [1.294, -4.747, 13.679], [1.303, -1.652, 13.623], [8.016, -4.874, 13.597], [8.018, -7.914, 13.618], [5.427, -4.847, 13.701], [5.431, -1.554, 13.69], [12.133, -4.864, 13.648], [12.141, -7.929, 13.713], [3.366, -6.384, 14.851], [3.334, -3.201, 14.864], [10.067, -6.378, 14.895], [10.054, -3.198, 14.799], [8.735, -6.651, 16.753], [7.476, -4.035, 16.562], [6.385, -7.94, 16.688], [12.51, -8.259, 16.658], [11.292, -5.672, 16.767], [9.994, -9.367, 16.944], [16.042, -9.621, 16.907], [14.873, -6.927, 16.676], [13.625, -10.744, 16.573], [18.576, -8.602, 16.685], [17.398, -12.307, 16.918], [8.177, -8.61, 18.902], [6.964, -6.016, 18.827], [5.773, -3.448, 18.905], [11.864, -10.139, 18.889], [10.648, -7.489, 18.907], [9.388, -4.861, 18.908], [15.488, -11.526, 18.907], [14.267, -8.906, 18.899], [13.083, -6.317, 18.828], [17.97, -10.408, 18.91], [16.729, -7.776, 18.925], [8.803, -6.759, 21.064], [7.582, -4.143, 21.064], [6.362, -7.922, 21.064], [12.464, -8.212, 21.064], [11.244, -5.596, 21.064], [10.023, -9.375, 21.064], [16.125, -9.666, 21.064], [14.904, -7.05, 21.064], [13.684, -10.829, 21.064], [18.566, -8.503, 21.064], [17.345, -12.282, 21.064], [8.193, -8.649, 23.102], [6.972, -6.032, 23.102], [5.752, -3.416, 23.102], [11.854, -10.102, 23.102], [10.633, -7.486, 23.102], [9.413, -4.87, 23.102], [15.515, -11.555, 23.102], [14.294, -8.939, 23.102], [13.074, -6.323, 23.102], [17.955, -10.393, 23.102], [16.735, -7.776, 23.102]]}, "structure_relaxed_by_DFT": {"cell_angstrom": [[0.0, -6.395, 0.0], [13.424, -3.197, 0.0], [0.0, 0.0, 28.602]], "elements": ["O", "O", "O", "O", "Sn", "Sn", "Sn", "Sn", "Sn", "Sn", "Sn", "Sn", "O", "O", "O", "O", "O", "O", "O", "O", "O", "O", "O", "O", "O", "O", "O", "O", "Sn", "Sn", "Sn", "Sn", "Sn", "Sn", "Sn", "Sn", "O", "O", "O", "O", "O", "O", "O", "O", "O", "O", "O", "O", "O", "O", "O", "O", "Sn", "Sn", "Sn", "Sn", "Sn", "Sn", "Sn", "Sn", "O", "O", "O", "O", "O", "O", "O", "O", "O", "O", "O", "O", "Ag", "Ag", "Ag", "Ag", "Ag", "Ag", "Ag", "Ag", "Ag", "Ag", "Ag", "Ag", "Ag", "Ag", "Ag", "Ag", "Ag", "Ag", "Ag", "Ag", "Ag", "Ag", "Ag", "Ag", "Ag", "Ag", "Ag", "Ag", "Ag", "Ag", "Ag", "Ag", "Ag", "Ag", "Ag", "Ag", "Ag", "Ag", "Ag", "Ag", "Ag", "Ag", "Ag", "Ag"], "positions_angstrom": [[3.355, -6.395, 5.5], [3.355, -3.197, 5.5], [10.067, -6.395, 5.5], [10.067, -3.197, 5.5], [6.712, -6.395, 6.886], [6.712, -3.198, 6.886], [13.423, -6.395, 6.886], [13.423, -3.198, 6.886], [3.356, -4.796, 6.672], [3.356, -1.599, 6.672], [10.068, -4.796, 6.672], [10.068, -7.994, 6.672], [1.244, -4.796, 6.657], [1.244, -1.599, 6.657], [7.956, -4.796, 6.657], [7.956, -7.994, 6.657], [5.467, -4.796, 6.657], [5.467, -1.599, 6.657], [12.179, -4.796, 6.657], [12.179, -7.994, 6.657], [3.356, -6.395, 8.12], [3.356, -3.198, 8.12], [10.068, -6.395, 8.12], [10.068, -3.198, 8.12], [6.712, -6.395, 8.879], [6.712, -3.197, 8.879], [13.423, -6.395, 8.879], [13.423, -3.197, 8.879], [3.356, -6.395, 10.178], [3.356, -3.197, 10.178], [10.068, -6.395, 10.178], [10.068, -3.197, 10.178], [6.712, -4.796, 10.178], [6.712, -1.599, 10.178], [0.0, -1.599, 10.178], [0.0, -4.796, 10.178], [4.66, -4.796, 10.178], [4.66, -1.599, 10.178], [11.371, -4.796, 10.178], [11.371, -7.994, 10.178], [2.052, -4.796, 10.178], [2.052, -1.599, 10.178], [8.764, -4.796, 10.178], [8.764, -7.994, 10.178], [6.69, -6.394, 11.461], [6.709, -3.199, 11.544], [-0.002, -3.2, 11.468], [-0.009, 0.003, 11.537], [3.356, -6.393, 12.223], [3.37, -3.196, 12.227], [10.09, -6.396, 12.22], [10.081, -3.19, 12.217], [6.694, -6.394, 13.456], [6.74, -3.194, 13.675], [13.431, -6.392, 13.467], [13.411, -3.202, 13.647], [3.353, -4.793, 13.547], [3.355, -1.596, 13.556], [10.062, -4.8, 13.535], [10.066, -7.978, 13.549], [1.289, -4.769, 13.637], [1.295, -1.624, 13.602], [8.008, -4.851, 13.588], [8.01, -7.933, 13.594], [5.417, -4.824, 13.683], [5.416, -1.573, 13.649], [12.123, -4.841, 13.63], [12.129, -7.949, 13.679], [3.368, -6.386, 14.82], [3.306, -3.199, 14.831], [10.062, -6.38, 14.858], [10.04, -3.196, 14.773], [8.726, -6.642, 16.715], [7.496, -4.047, 16.536], [6.39, -7.939, 16.597], [12.539, -8.278, 16.61], [11.308, -5.708, 16.726], [10.02, -9.376, 16.905], [16.046, -9.612, 16.868], [14.87, -6.93, 16.612], [13.641, -10.789, 16.541], [18.598, -8.61, 16.642], [17.413, -12.33, 16.872], [8.178, -8.619, 18.834], [6.964, -6.023, 18.782], [5.777, -3.442, 18.84], [11.869, -10.138, 18.832], [10.648, -7.489, 18.85], [9.396, -4.87, 18.85], [15.497, -11.544, 18.841], [14.271, -8.915, 18.84], [13.088, -6.33, 18.78], [17.97, -10.404, 18.839], [16.732, -7.777, 18.868], [8.8, -6.758, 20.973], [7.58, -4.142, 20.973], [6.36, -7.921, 20.973], [12.461, -8.212, 20.973], [11.241, -5.596, 20.973], [10.02, -9.374, 20.973], [16.122, -9.665, 20.973], [14.902, -7.049, 20.973], [13.682, -10.828, 20.973], [18.563, -8.502, 20.973], [17.342, -12.281, 20.973], [8.19, -8.648, 23.01], [6.97, -6.032, 23.01], [5.749, -3.416, 23.01], [11.851, -10.101, 23.01], [10.631, -7.485, 23.01], [9.41, -4.869, 23.01], [15.512, -11.554, 23.01], [14.292, -8.938, 23.01], [13.071, -6.322, 23.01], [17.953, -10.392, 23.01], [16.732, -7.776, 23.01]]}, "notes_on_the_results": {"known_limit": "The work to part is the strained film's, while the metal's surface energy is the unstrained one. The contact angle, the cap on the work of adhesion and any interface energy therefore mix the two, and may be biased where the strain changes the film's area by over 5%, as it does in this cell. The size of that bias wasn't calculated. The size of a negative barrier is unsure. Such a value says only that this method finds no barrier, with r²SCAN+rVV10's Fermi level above even HSE06's bulk conduction edge. Electrons can then enter the ceramic and bend its bands over 1 to 3 nm, so the value depends on the depth at which it's read, which here is the middle of a thin slab. On TiO₂ and titanates, and less so on NaTaO₃ and WO₃, a negative value may come more from the line-up than from bending, as it depends on which atoms place the edge. Which atoms place the edge correctly wasn't established."}, "run_times": ["search of a film's placings with PET-MAD (116 atoms): 81 s on 16 vCPUs (Intel Xeon).", "r²SCAN+rVV10 relaxation of a slab, 5 runs (44 to 116 atoms): 40 to 263 s each on 16 vCPUs (AMD EPYC).", "r²SCAN+rVV10 levels of a slab (116 atoms): 78 s on 16 vCPUs (AMD EPYC)."]}